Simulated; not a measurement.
{"formula": "NiPd3As2", "space_group": "Ibam", "property": "plasma frequency and Fermi velocity", "method": {"name": "r²SCAN", "program": "The DFT code and BoltzTraP2 26.3.1", "known_error": "In our tests on 28 metals, its plasma frequencies missed the measured ones by 13% in the median and were mostly too high, most of all in the magnets Fe and FeSn, at 1.7 and 2.6 times the measured."}, "notes": ["BoltzTraP2 interpolated the bands from 1352 irreducible k-points. The sums over the Fermi surface are at 300 K, without spin–orbit coupling. The plasma frequency is Drude's, unscreened. All electrons are taken to have one mean free path λ, which isn't calculated. Correlations that make electrons heavier are left out."], "values": {"plasma_frequency_eV": 3.94, "rms_fermi_velocity_1e5_m_per_s": 3.7, "resistivity_times_mean_free_path_1e-16_ohm_m2": 13.1, "lowest_plasma_frequency_eV": 3.64, "highest_plasma_frequency_eV": 4.38, "resistivity_times_mean_free_path_along_best_axis_1e-16_ohm_m2": 11.8, "resistivity_times_mean_free_path_along_worst_axis_1e-16_ohm_m2": 14.0}, "structure": {"cell": {"a": 5.807, "b": 12.078, "c": 5.24}, "sites": [["Ni", "4a", 0, 0, 0.25], ["Pd", "4b", 0.5, 0, 0.25], ["Pd", "8j", 0.2164, 0.178, 0], ["As", "8j", 0.2252, 0.8772, 0]], "relaxed_in": "r²SCAN", "starting_structure": "a calculated one from the Alexandria database"}, "ground_state": {"method": "r²SCAN", "program": "dft", "energy_above_hull_meV_per_atom": 61, "magnetic_order": "none"}, "notes_on_the_results": {"notes": ["The plasma frequency is 4.38 eV along a, 3.76 along c and 3.64 along b, with a root mean square of 3.94. On their own k-mesh, these sums have 0.66 states per eV and atom at the Fermi level.", "The resistivity times λ is 11.8 × 10⁻¹⁶ Ω m² along a, 13.7 along b and 14.0 along c, with a harmonic mean of 13.1."]}, "run_times": {"this_property": ["r²SCAN single point with band energies, 8 runs (12 atoms, 256 k-points): from 14 s to 34 s (both of those: bands at 320 k-points) on 16 vCPUs, summing to 3.1 min.", "BoltzTraP2, band interpolation and Boltzmann transport, 4 runs (12 atoms, 6 bands): from 4 s (202 irreducible k-points) to 13 s (1,352 irreducible k-points) on 4 vCPUs (AMD EPYC), summing to 27 s.", "Together these used 51 vCPU-minutes."]}}